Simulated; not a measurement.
{"formula": "Ca5Si2As2", "space_group": "Cmce", "property": "magnetic ground state among collinear orders", "method": {"name": "r²SCAN+rVV10", "program": "dft", "known_error": "On insulators without a U in our tests, it told rightly whether a magnet has a net moment or is an antiferromagnet in 124 of 135, missed measured ordered moments by 0.4 μB on average, and gave an order to 9 of 22 that really have none. Its competing phases and elements may have used any of our builds. Put on one zero, their energies agreed within 0.13 meV per atom in nine of ten, but about one magnetic run in fifty ended in another state."}, "notes": ["The moments are spins alone, and a site's is that within a sphere whose radius is about 0.4 of its atom's shortest bond."], "caution": "Some of these results are doubtful; see the notes after them.", "structure": {"cell": {"a": 15.293, "b": 7.746, "c": 7.763}, "sites": [["Ca", "4a", 0, 0, 0], ["Ca", "16g", 0.1465, 0.1731, 0.3313], ["Si", "8f", 0, 0.1045, 0.6053], ["As", "8d", 0.1962, 0, 0]], "relaxed_in": "r²SCAN+rVV10", "starting_structure": "a calculated one from the Alexandria database"}, "values": {"magnetic_order": "antiferromagnetic", "kind_of_order_is_decided_in_this_method": true, "net_moment_μB_per_formula_unit": 0.0, "site_moments_μB": {"Si": [0.16, -0.16]}, "list_of_orders": [{"order": "the ground state's order (spins opposed in all of the Si–Si pairs at 4.48 Å and none at 7.97 Å)", "energy_meV_per_magnetic_atom": -11.0}, {"order": "spins opposed in half of the Si–Si pairs at 4.48 Å and half at 7.97 Å", "energy_meV_per_magnetic_atom": -9.5}, {"order": "spins opposed in all of the Si–Si pairs at 4.48 Å and all at 7.97 Å", "energy_meV_per_magnetic_atom": -8.9}, {"order": "spins opposed in none of the Si–Si pairs at 4.48 Å and all at 7.97 Å", "energy_meV_per_magnetic_atom": -6.9}, {"order": "parallel spins", "energy_meV_per_magnetic_atom": 0}]}, "ground_state": {"method": "r²SCAN+rVV10", "program": "dft", "energy_above_hull_meV_per_atom": 75}, "notes_on_the_results": {"notes": ["By their coarse meshes of k-points, the list's energies can be several meV off.", "Spins are parallel out to 2.30 Å, and opposed in all of the Si–Si pairs at 4.48 Å and in none at 6.34 Å. The spins form (010) layers 1.6 to 2.3 Å apart, two up and two down.", "This is the lowest state found from 12 collinear starts. The list's distances and energies, per Si, are from rougher runs with fewer k-points, on the structure relaxed from parallel spins. With the full k-points, and relaxed only where that promised a gain, this state lies 11.0 meV per Si below parallel spins. Relaxing this order promised next to no gain, so its structure is the one to which the parallel start relaxed. The list leaves out the state without moments, which lies at +72.", "In r²SCAN+rVV10, a gap as narrow as this crystal's is often half the real one, or less."]}}